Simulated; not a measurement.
{"formula": "Sr4BiSe2", "space_group": "Cmcm", "property": "relaxed structure and formation energy", "method": {"name": "r²SCAN+rVV10", "program": "dft", "known_error": "On compounds with a large volume per atom in our tests, it missed measured formation enthalpies by 0.06 eV per atom and volumes by 1.7% on average. Its competing phases and elements may have used any of our builds. Put on one zero, their energies agreed within 0.13 meV per atom in nine of ten, but about one magnetic run in fifty ended in another state."}, "notes": ["A learned potential took the relaxation's first steps, and DFT finished it. No distortion of lower symmetry was looked for, except any that an order of spins or orbitals brings, so the crystal may be unstable against one.", "The values with spin–orbit coupling rest on a further run, with no atom moved and the spins started along c. All the others leave it out.", "The hull is built from a list of measured and predicted phases of these elements, in the same method. Most of those were relaxed by a learned potential and then loosely by DFT, which in a few left the potential's cell as it was.", "Without spin–orbit coupling, which lowers free atoms of Tl, Pb, Bi and Po, the cohesive energy is too high.", "A label such as Sr1 counts that element's sites, in the structure's order.", "The formation energy is relative to fcc Sr (ferromagnetic in r²SCAN+rVV10, unlike the real metal; the moments lower that metal by about 8 meV per Sr atom), rhombohedral Bi and trigonal Se.", "Our list of phases has no other structure of this formula, so none was compared.", "Its gap is called direct or indirect in the zone of the magnetic cell, which is twice as large as the crystal's primitive cell and folds its bands.", "Without spin–orbit coupling, the gap in r²SCAN+rVV10 of a compound of Pb, Bi or Po can be far wider than the real one, as it is in PbTe and Bi₂Te₃.", "r²SCAN+rVV10 can choose the wrong magnetic order, or give one to a crystal that really has none."], "caution": "Some of these results are doubtful; see the notes after them.", "structure": {"cell": {"a": 4.563, "b": 14.483, "c": 14.934}, "sites": [["Sr", "4a", 0, 0, 0], ["Sr", "4c", 0, 0.4414, 0.25], ["Sr", "8f", 0, 0.2691, 0.6237], ["Bi", "4c", 0, 0.1114, 0.25], ["Se", "8f", 0, 0.3664, 0.0559]], "relaxed_in": "r²SCAN+rVV10", "before_relaxation": {"source": "a calculated one from the Alexandria database", "space_group": "Cmcm", "cell": {"a": 4.601, "b": 14.625, "c": 15.063}, "sites": [["Sr", "4a", 0, 0, 0], ["Sr", "4c", 0, 0.4428, 0.25], ["Sr", "8f", 0, 0.269, 0.6228], ["Bi", "4c", 0, 0.1124, 0.25], ["Se", "8f", 0, 0.3667, 0.0566]]}}, "values": {"formation_energy_eV_per_atom": -1.716, "energy_above_hull_meV_per_atom": 66, "cohesive_energy_eV_per_atom": 3.96, "band_gap_eV": 0.39, "gap_is_direct": false, "least_direct_gap_eV": 0.52, "density_g_per_cm3": 4.83, "volume_Å3_per_atom": 35.25, "magnetic_order": "antiferromagnetic", "kind_of_order_is_decided_in_this_method": true, "net_moment_μB_per_formula_unit": 0.0, "formation_energy_with_spin_orbit_eV_per_atom": -1.708, "band_gap_with_spin_orbit_eV": 0.36, "dimensions_of_bonding": 3, "is_polar": false, "nearest_neighbours_Å": {"Sr–Se": 3.03, "Sr–Bi": 3.36}, "neighbours": {"Sr1": "4 Se at 3.11 Å and 2 Bi at 4.07 Å [SrSe₄ square, angles 85 to 95°]", "Sr2": "2 Se at 3.10 Å and 2 Bi at 3.36 Å [SrSe₂Bi₂, with angles of 86, 105 and 139°]", "Sr3": "3 Se (1 at 3.03 and 2 at 3.17 Å) and 2 Bi at 3.43 Å [SrSe₃, with angles of 90 and 92°]", "Bi": "8 Sr (2 at 3.36, 4 at 3.43 and 2 at 4.07 Å) [1 more Sr at 4.78 Å]", "Se": "6 Sr at 3.03 to 3.17 Å [SeSr₆ octahedron, angles 85 to 95°]"}, "shortest_distances_of_other_pairs_Å": {"Sr–Sr": 3.77}, "lowest_mixture_of_other_formulas": [{"formula": "SrSe", "space_group": "Fm-3m", "share_of_atoms": 0.571, "formation_energy_eV_per_atom": -2.388, "structure_is_from": "the Materials Project"}, {"formula": "Sr5Bi3", "space_group": "P6_3/mcm", "share_of_atoms": 0.381, "formation_energy_eV_per_atom": -1.096, "structure_is_from": "the Materials Project"}, {"formula": "Sr", "share_of_atoms": 0.048}], "energy_above_that_mixture_meV_per_atom": 66}, "notes_on_the_results": {"notes": ["Through its 4 Se, Sr1 shares edges with 4 Sr, and corners with 12 Sr (Sr–Se–Sr 92 to 177°). Through its 2 Se, Sr2 shares corners with 10 Sr (Sr–Se–Sr 85 to 173°). Through its 3 Se, Sr3 shares edges with 3 Sr, and corners with 9 Sr (Sr–Se–Sr 85 to 177°). That count leaves out Bi.", "Spin–orbit coupling changes the gap by at most a third, and on average narrows the direct gaps by under a third of the least one, so the bands are taken not to be inverted by it. Its band edges weren't searched for again with spin–orbit coupling, so its gap with that may be too wide."]}, "run_times": {"relaxation_and_ground_state": ["The learned potential PET-MAD, first guess at the structure, which DFT may not use (14 atoms): 18 s on 4 vCPUs (AMD EPYC).", "r²SCAN+rVV10 single point, 2 runs (14 atoms): 33 s (80 k-points, light settings) and 45 s (24 k-points, spin-polarised) on 4 vCPUs (Intel Xeon).", "r²SCAN+rVV10 single point, 8 runs (spin-polarised, light settings): from 10 s to 39 s (both of those: 14 atoms, 80 k-points) on 16 vCPUs (Intel Xeon), summing to 2.9 min.", "r²SCAN+rVV10 relaxation, 5 runs: from 30 s (14 atoms, 80 k-points, 5 steps) to 1.9 min (28 atoms, 96 k-points, spin-polarised, 5 steps) on 16 vCPUs (Intel Xeon), summing to 4.4 min.", "r²SCAN+rVV10 single point with band energies, 3 runs (28 atoms, spin-polarised): from 43 s (12 k-points, bands at 14 k-points) to 3.4 min (96 k-points, bands at 63 k-points) on 16 vCPUs (Intel Xeon), summing to 6.5 min.", "r²SCAN+rVV10+SOC single point with band energies (28 atoms, 12 k-points, bands at 14 k-points): 2.1 min on 16 vCPUs (Intel Xeon).", "Together these used 4.3 vCPU-hours."]}}